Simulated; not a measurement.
{"formula": "Hf2ReRh", "space_group": "Fm-3m", "property": "orbital make-up of the electronic states", "method": {"name": "r²SCAN, with Löwdin's projections of the states", "program": "our DFT code", "known_error": "In our tests on 61 crystals, our DFT code and VASP agreed within 0.05 eV on a centre and 1 point on a share nine times in ten, but another choice of orbitals often changes a share by 10 to 60% of itself, and typically moves a centre by 0.1 eV, or by 0.3 for an early metal's d and 0.7 for a metal's p."}, "notes": ["Our DFT code projects the states on free atoms' orbitals, made orthogonal by Löwdin's method, and our own script averages over energy, so counts and shares are approximate.", "A shell's centre is the mean energy of the middle 80% of its filled states, over all its element's atoms, and its marks are the means around their 10% and 90% points. Its count includes its share of the bonds, so a formally empty shell has one too.", "Energies are from the Fermi level, and states are counted down to −12 eV, or −17 for Hf 5d. A shell may have gaps between its marks, so its centre is a mean and needn't be a level. Weight in a distant band can pull a mark far out, and the centre too.", "Densities of states are of both spins, and are converged to about 5%, except beside narrow peaks and in dips. Those at the Fermi level are averaged over about 0.1 eV, so beside a steep edge they take in its tail.", "The rest of the states lies in shells that aren't named, such as most elements' outer s, or in no orbital, as between the atoms. Most metals' empty p shells aren't projected on, so their neighbours' counts and shares take in part of that weight.", "These states are calculated without spin–orbit coupling, which would split Hf 5d and Re 5d."], "structure": {"cell": {"a": 6.508}, "sites": [["Hf", "8c", 0.25, 0.25, 0.25], ["Re", "4a", 0, 0, 0], ["Rh", "4b", 0.5, 0.5, 0.5]], "relaxed_in": "r²SCAN", "starting_structure": "a calculated one from the Materials Project"}, "values": {"filled_shells": {"Hf 5d": {"electrons_per_atom": 2.9, "centre_eV": -2.86, "lower_mark_eV": -4.8, "upper_mark_eV": -1.1}, "Re 5d": {"electrons_per_atom": 6.2, "centre_eV": -2.18, "lower_mark_eV": -4.3, "upper_mark_eV": -1.1}, "Rh 4d": {"electrons_per_atom": 8.2, "centre_eV": -3.35, "lower_mark_eV": -4.6, "upper_mark_eV": -1.6}}, "states_at_the_fermi_level_per_eV_per_atom": 0.2, "mean_states_per_eV_per_atom_in_ranges_from_the_fermi_level": {"−1.5 to 0 eV": 0.65, "−0.3 to 0 eV": 0.19, "0 to 0.3 eV": 0.29, "0 to 1.5 eV": 0.59}, "shares_at_the_fermi_level_percent": {"Hf 5d": 34, "Rh 4d": 33, "Re 5d": 13, "the rest": 20}, "states_at_the_fermi_level_per_eV_per_atom_of_its_element": {"Hf 5d": 0.14, "Re 5d": 0.1, "Rh 4d": 0.26}}, "ground_state": {"method": "r²SCAN", "program": "our DFT code", "energy_above_hull_meV_per_atom": 25, "magnetic_order": "none"}, "notes_on_the_results": {"notes": ["Within 1.5 eV of the Fermi level the density of states, per eV and atom and averaged over about 0.1 eV, is highest (1.58) at the lower end of that range. Within 1.5 eV of the Fermi level it is lowest (0.18) at +0.05 eV.", "The remaining notes are on the crystal's structure and ground state.", "The crystal lies 25 meV per atom above another structure of this formula, one from Alexandria in space group P4/mmm."]}, "run_times": {"this_property": ["Our DFT code, r²SCAN single point with density of states (4 atoms, 10×10×10 k-mesh, 18×18×18 k-mesh for the density of states): 30 s on 4 vCPUs (Intel Xeon)."]}}